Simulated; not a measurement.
{"formula": "CaMg14ZnO16", "space_group": "Pmmm", "property": "relaxed structure and formation energy", "method": {"name": "r²SCAN", "program": "dft", "known_error": "On oxides and halides in our tests, it missed measured formation enthalpies by 0.07 eV per atom and volumes by 1% on average. Its competing phases and elements may have used any of our builds. Put on one zero, their energies agreed within 0.13 meV per atom in nine of ten, but about one magnetic run in fifty ended in another state."}, "notes": ["A learned potential took the relaxation's first steps, and DFT finished it. No distortion of lower symmetry was looked for, except any that an order of spins or orbitals brings, so the crystal may be unstable against one.", "The hull is built from a list of measured and predicted phases of these elements, in the same method. Most of those were relaxed by a learned potential and then loosely by DFT, which in a few left the potential's cell as it was.", "A label such as Mg1 counts that element's sites, in the structure's order.", "The formation energy is relative to fcc Ca, hcp Mg, hcp Zn and O₂ molecules.", "The relaxed crystal is itself among the listed phases, one from the Materials Project.", "The gap in r²SCAN is typically 20 to 30% too narrow, by our tests."], "caution": "Some of these results are doubtful; see the notes after them.", "structure": {"cell": {"a": 4.277, "b": 8.479, "c": 8.517}, "sites": [["Ca", "1a", 0, 0, 0], ["Mg", "1c", 0, 0, 0.5], ["Mg", "1g", 0, 0.5, 0.5], ["Mg", "2o", 0.5, 0.2564, 0], ["Mg", "2p", 0.5, 0.2509, 0.5], ["Mg", "2s", 0.5, 0, 0.2558], ["Mg", "2t", 0.5, 0.5, 0.2508], ["Mg", "4u", 0, 0.2537, 0.2539], ["Zn", "1e", 0, 0.5, 0], ["O", "1b", 0.5, 0, 0], ["O", "1d", 0.5, 0, 0.5], ["O", "1f", 0.5, 0.5, 0], ["O", "1h", 0.5, 0.5, 0.5], ["O", "2m", 0, 0.2627, 0], ["O", "2n", 0, 0.2518, 0.5], ["O", "2q", 0, 0, 0.2635], ["O", "2r", 0, 0.5, 0.2574], ["O", "4v", 0.5, 0.2503, 0.2496]], "relaxed_in": "r²SCAN", "before_relaxation": {"source": "a calculated one from the Alexandria database", "space_group": "Pmmm", "cell": {"a": 4.329, "b": 8.581, "c": 8.62}, "sites": [["Ca", "1a", 0, 0, 0], ["Mg", "1c", 0, 0, 0.5], ["Mg", "1g", 0, 0.5, 0.5], ["Mg", "2o", 0.5, 0.2564, 0], ["Mg", "2p", 0.5, 0.2509, 0.5], ["Mg", "2s", 0.5, 0, 0.2559], ["Mg", "2t", 0.5, 0.5, 0.2508], ["Mg", "4u", 0, 0.2537, 0.2539], ["Zn", "1e", 0, 0.5, 0], ["O", "1b", 0.5, 0, 0], ["O", "1d", 0.5, 0, 0.5], ["O", "1f", 0.5, 0.5, 0], ["O", "1h", 0.5, 0.5, 0.5], ["O", "2m", 0, 0.262, 0], ["O", "2n", 0, 0.2517, 0.5], ["O", "2q", 0, 0, 0.2633], ["O", "2r", 0, 0.5, 0.258], ["O", "4v", 0.5, 0.2503, 0.2495]]}}, "values": {"formation_energy_eV_per_atom": -2.863, "energy_above_hull_meV_per_atom": 42, "cohesive_energy_eV_per_atom": 5.14, "band_gap_eV": 4.27, "density_g_per_cm3": 3.77, "volume_Å3_per_atom": 9.65, "magnetic_order": "none", "dimensions_of_bonding": 3, "is_polar": false, "nearest_neighbours_Å": {"Mg–O": 2.01, "Zn–O": 2.01, "Ca–O": 2.14}, "neighbours": {"Ca": "6 O (2 at 2.14, 2 at 2.23 and 2 at 2.24 Å) [CaO₆ octahedron]", "Mg1 and Mg2": "6 O at 2.01 to 2.14 Å [MgO₆ octahedron]", "Mg3, Mg4, Mg5, Mg6 and Mg7": "6 O at 2.07 to 2.18 Å [MgO₆ octahedron, angles 87 to 94°]", "Zn": "6 O (2 at 2.01, 2 at 2.14 and 2 at 2.19 Å) [ZnO₆ octahedron]", "O1": "2 Ca at 2.14 Å and 4 Mg (2 at 2.17 and 2 at 2.18 Å)", "O2, O4, O6 and O9": "6 Mg at 2.08 to 2.14 Å", "O3": "4 Mg (2 at 2.07 and 2 at 2.14 Å) and 2 Zn at 2.14 Å", "O5": "1 Zn at 2.01 Å, 4 Mg (2 at 2.14 and 2 at 2.16 Å) and 1 Ca at 2.23 Å", "O7": "5 Mg (1 at 2.01, 2 at 2.14 and 2 at 2.15 Å) and 1 Ca at 2.24 Å", "O8": "5 Mg (1 at 2.07, 2 at 2.09 and 2 at 2.14 Å) and 1 Zn at 2.19 Å"}, "shortest_distances_of_other_pairs_Å": {"Mg–Mg": 2.96, "Mg–Zn": 2.97, "Ca–Mg": 3.05}, "lowest_mixture_of_other_formulas": [{"formula": "MgO", "space_group": "Fm-3m", "share_of_atoms": 0.875, "formation_energy_eV_per_atom": -2.973, "structure_is_from": "the Materials Project"}, {"formula": "CaO", "space_group": "Fm-3m", "share_of_atoms": 0.062, "formation_energy_eV_per_atom": -3.219, "structure_is_from": "the Materials Project"}, {"formula": "ZnO", "space_group": "P6_3mc", "share_of_atoms": 0.062, "formation_energy_eV_per_atom": -1.636, "structure_is_from": "the Materials Project"}], "energy_above_that_mixture_meV_per_atom": 42}, "notes_on_the_results": {"notes": ["Through its 6 O, Ca shares edges with 12 Mg, and corners with 2 Ca (Ca–O–Ca 180°), 2 Mg and 2 Zn. Through its 6 O, each Mg shares edges with 0 to 2 Ca, 8 to 12 Mg and 0 to 2 Zn, and corners with 0 to 2 Ca, 4 to 6 Mg (Mg–O–Mg 176 to 180°) and 0 to 2 Zn. Through its 6 O, Zn shares edges with 12 Mg, and corners with 2 Ca, 2 Mg and 2 Zn (Zn–O–Zn 180°).", "Another structure of this formula, one from the Materials Project in space group P4/mmm, is level with the crystal, and has nearly the same volume.", "No moments survive from a start with parallel spins.", "Whether the band gap is direct is left open, since the calculated cell is nearly 16 copies of a smaller one, whose bands it folds together."]}, "run_times": {"relaxation_and_ground_state": ["The learned potential PET-MAD, first guess at the structure, which DFT may not use (32 atoms): 16 s on 4 vCPUs (AMD EPYC).", "r²SCAN single point (32 atoms, 32 k-points, spin-polarised): 25 s on 4 vCPUs (AMD EPYC).", "r²SCAN single point (32 atoms, 108 k-points): 12 s on 16 vCPUs (AMD EPYC).", "r²SCAN relaxation (32 atoms, 32 k-points, 5 steps): 7 s on 16 vCPUs (AMD EPYC).", "r²SCAN single point with band energies, 2 runs (32 atoms, 32 k-points): 10 s (bands at 21 k-points) and 15 s (bands at 53 k-points) on 16 vCPUs (AMD EPYC).", "Together these used 14 vCPU-minutes."]}}